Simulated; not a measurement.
{"formula": "In3Ga", "space_group": "Pmmn", "property": "electric field gradients and quadrupole couplings", "method": {"name": "r²SCAN", "program": "dft", "known_error": "In our tests on 74 crystals, 83 quadrupole couplings of various elements lay typically 10% from the measured ones, and within 25% four times in five, though small ones can be far off."}, "notes": ["The gradients are for atoms at rest. Vzz is the tensor's principal value of largest size. A coupling is the size of eQVzz/h, for the isotope's tabulated quadrupole moment Q (Stone, IAEA, INDC(NDS)-0833, 2021). A site's number counts its element's sites in the structure's order.", "Spin–orbit coupling is left out, which can move the gradients at and beside In. In our tests it moved some heavy elements' by next to nothing, and Bi's in Bi₂Se₃ by over half."], "caution": "Some of these results are doubtful; see the notes after them.", "values": {"sites": {"In1": {"Vzz_1e21_V_per_m2": null}, "In2": {"Vzz_1e21_V_per_m2": 4.11, "asymmetry": 0.84, "isotope": "115In", "quadrupole_coupling_size_MHz": 76.7, "highest_NQR_line_MHz": 12.0}, "Ga": {"Vzz_1e21_V_per_m2": 3.29, "asymmetry": 0.38, "Vzz_axis": "along c", "isotope": "69Ga", "quadrupole_coupling_size_MHz": 13.6, "highest_NQR_line_MHz": 6.96}}}, "structure": {"origin_choice": 2, "cell": {"a": 4.213, "b": 8.419, "c": 5.624}, "sites": [["In", "2a", 0.25, 0.25, 0.2042], ["In", "4e", 0.25, 0.0369, 0.7546], ["Ga", "2b", 0.25, 0.75, 0.4286]], "relaxed_in": "r²SCAN", "starting_structure": "a calculated one from the Alexandria database"}, "ground_state": {"method": "r²SCAN", "program": "dft", "energy_above_hull_meV_per_atom": 37, "magnetic_order": "none"}, "notes_on_the_results": {"notes": ["In 10²¹ V/m², Vzz comes out as +0.05 (asymmetry 0.90) at In1. That isn't given as a value, since it changes much with the k-points.", "By Löwdin's projections, Ga's p orbital along the axis of Vzz holds 0.62 electrons, and the two across it 0.71 each on average. These counts move charge from anions to cations, so they compare only between sites with like neighbours, and to about 0.03 electron. In our tests an imbalance of under 0.2 electron followed the gradient poorly.", "At In2, a coarser mesh of k-points may change the gradient by up to a quarter, or by 0.04 × 10²¹ V/m² where it is small.", "Where the asymmetry is near 1, Vzz's sign and axis say little.", "The remaining notes are on the crystal's structure and ground state.", "The crystal's relaxation moved far from the starting structure."]}, "run_times": {"this_property": ["r²SCAN single point with electric field gradients, 2 runs (8 atoms): 15 s (972 k-points) and 28 s (1,960 k-points) on 16 vCPUs (Intel Xeon).", "r²SCAN single point (8 atoms, 480 k-points): 50 s on 4 vCPUs (Intel Xeon).", "Together these used 15 vCPU-minutes."]}}